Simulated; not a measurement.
{"formula": "As2Se3", "space_group": "C2/m", "property": "a dopant's or impurity's charge states, levels and formation energy", "of": {"defect": "interstitial Mn"}, "series": ["Guests between the atoms in As2Se3 (C2/m)", "Mn between the atoms in different crystals"], "results": {"r²SCAN+rVV10": {"method": {"name": "r²SCAN+rVV10 supercell at one k-point, searched from several starting structures in PBEsol, with more supplied afterwards, corrected for its size, and set against HSE06's band edges, with the energies of the states that are stable or nearly so from a larger supercell of 100 atoms at four k-points", "program": "VASP 6.6.1 for the supercells and the alignment of the band edges, and our DFT code for the host's permittivities, gap in HSE06 and competing phases, with our own scripts for the search, the relaxations and the size correction", "known_error": "As it's run here, against 10 measured levels of interstitials (all in Si or Ge), this method was 0.08 eV off on average, or 7% of the gap (18% at worst), where guessing mid-gap is 27% off. Any that it didn't find in the gap (2) count as at its edge. That passed our mark. For impurities of all sorts it missed our pass mark in Ge, since it lacked over a fifth of the levels and it often mistook the change from one guest to another: 29 levels were 24% of the gap off on average, and mostly too high. The tests of the method as it's run here weren't blind: the calculation, and our rules for which values count, were refined after results on those cases had been seen, though nothing was fitted to them. Formation energies were checked only for 8 interstitial 3d metals in Si, and were 0.43 eV (16%) from measured ones on average, and mostly too low.", "formation_energies": "They are VASP's, all shifted by under 0.01 eV, which is our DFT code's difference from it on single points at a charge of +2, each with its own elements. That is because VASP's PAW files here are lighter."}, "values": {"host_band_gap_in_HSE06_eV": 1.06, "stable_charges": null, "transition_levels": [{"charges": "-3/-4", "above_valence_band_eV": null, "below_conduction_band_eV": null}], "formation_energy_with_fermi_level_at_valence_band_top_eV": {"-3": null, "-4": 4.63}, "formation_energy_with_fermi_level_in_mid_gap_eV": null, "growth_for_these_energies": {"favours_the_defect": "most", "chemical_potentials_from_elements_at_0_K_eV": {"Mn": -1.78}, "in_equilibrium_with": ["elemental As", "solid MnSe from the Materials Project"]}, "unpaired_electrons": {"-4": 5}}, "bader_charges": {"method": "Bader's partition of r²SCAN+rVV10's density in our DFT code, on VASP's structures and spins, in units of e. They are usually much smaller than formal charges.", "by_the_cell's_charge": {"+2": {"guest": 1.16, "nearest_neighbours": [{"element": "As", "count": 2, "mean_charge": 0.64, "in_the_perfect_crystal": 0.66}, {"element": "Se", "count": 6, "mean_charge": -0.5, "in_the_perfect_crystal": -0.39}]}, "−2": {"guest": 1.12, "nearest_neighbours": [{"element": "Se", "count": 6, "mean_charge": -0.57, "in_the_perfect_crystal": -0.4}]}, "−4": {"guest": 1.1, "nearest_neighbours": [{"element": "Se", "count": 6, "mean_charge": -0.6, "in_the_perfect_crystal": -0.4}]}}}, "second_code": {"method": "Our DFT code repeated the stable states in r²SCAN+rVV10 as single points on VASP's structures and spins, with its own PAW files and its own energies of the elements. It then searched each for a lower electronic state, with the spin free and the atoms held. The structures, the band edges, any change in a larger supercell and any hydrogen-like estimate are taken from the first calculation, so those aren't checked.", "search_by_charge": {"+2": "It found no state more than 0.05 eV lower.", "−2": "It found no state more than 0.05 eV lower.", "−4": "It found no state more than 0.05 eV lower."}}}, "HSE06": {"method": {"name": "HSE06 supercell at one k-point, with the atoms relaxed from where r²SCAN+rVV10 left them after a search in PBEsol, and also from where the other hybrid did, and from the structures that were supplied afterwards, and corrected for its size, with r²SCAN+rVV10's changes of energy in a larger supercell of 100 atoms at four k-points", "program": "Our DFT code, after the semilocal runs in VASP 6.6.1, with our own scripts for the search, the relaxations and the size correction", "known_error": "As it's run here, against 9 measured levels of interstitials (all in Si or Ge), this method was 0.13 eV off on average, or 12% of the gap (28% at worst), where guessing mid-gap is 26% off. Any that it didn't find in the gap (2) count as at its edge. That missed our pass mark, since it lacked over a fifth of the levels. It gave no value for 1 more. For impurities of all sorts it missed our pass mark in Ge, since it lacked over a fifth of the levels and it often mistook the change from one guest to another: 30 levels were 24% of the gap off on average, and mostly too high. The tests of the method as it's run here weren't blind: the calculation, and our rules for which values count, were refined after results on those cases had been seen, though nothing was fitted to them."}, "values": {"host_band_gap_eV": 1.02, "stable_charges": null, "transition_levels": [{"charges": "+2/-2", "above_valence_band_eV": null, "below_conduction_band_eV": null}, {"charges": "-2/-4", "above_valence_band_eV": null, "below_conduction_band_eV": null}]}}, "DD-RSH-CAM": {"method": {"name": "DD-RSH-CAM supercell at one k-point, with the atoms relaxed from where r²SCAN+rVV10 left them after a search in PBEsol, and from the structures that were supplied afterwards, and corrected for its size, with r²SCAN+rVV10's changes of energy in a larger supercell of 100 atoms at four k-points", "program": "Our DFT code, after the semilocal runs in VASP 6.6.1, with our own scripts for the search, the relaxations and the size correction", "known_error": "As it's run here, against 9 measured levels of interstitials (all in Si or Ge), this method was 0.23 eV off on average, or 20% of the gap (54% at worst), and mostly too high, where guessing mid-gap is 26% off. Any that it didn't find in the gap (2) count as at its edge. That missed our pass mark, since it lacked over a fifth of the levels. It gave no value for 1 more. For impurities of all sorts it missed our pass mark in Ge, since it lacked over a fifth of the levels and it often mistook the change from one guest to another: 30 levels were 23% of the gap off on average, and mostly too high. The tests of the method as it's run here weren't blind: the calculation, and our rules for which values count, were refined after results on those cases had been seen, though nothing was fitted to them."}, "values": {"host_band_gap_eV": 0.94, "stable_charges": null, "transition_levels": [{"charges": "+2/-2", "above_valence_band_eV": null, "below_conduction_band_eV": null}]}}}, "explaining_quantities": {"about": "These are for the first supercell, and the charges that came out stable, except those whose energy is only an estimate. Each functional relaxes from the last one's structure, and stops once it's predicted to gain under 8 meV more (16 in r²SCAN, after its first step), so distances may be a few hundredths of an Å off its own minimum, or still the last one's. One k-point can split bonds that should be equal, by as much as 6% for a soft centre in a narrow gap, and so a splitting of that size doesn't show a real distortion. A guest's move off its site may be false too. Orbitals are Kohn–Sham ones at the supercell's one k-point, which misses the band edges, and count from that functional's own valence-band top with no correction for the cell's charge, so they aren't transition levels. The nearest atoms needn't all be bonded.", "host_band_edges_on_r²SCAN+rVV10's_structure_with_the_mean_potentials_aligned": {"r²SCAN+rVV10": {"valence_band_top_eV": 0.0, "conduction_band_bottom_eV": 0.74}, "HSE06": {"conduction_band_bottom_eV": 0.91}}, "host_static_permittivity_in_r²SCAN_principal_values": [13.2, 77.5, 100.7], "r²SCAN+rVV10": {"moments_and_shares": "within VASP's atomic spheres", "by_charge": {"+2": {"is_settled": false, "nearest_atoms_Å": {"Se": [2.64, 2.64, 2.64, 2.64, 2.73, 2.74], "As": [3.17, 3.19]}, "largest_move_of_a_host_atom_Å": 0.2, "the_cell's_moment_μB": 5, "moment_on_the_guest_μB": 4.31, "highest_filled_orbital": {"eV": -0.01, "percent_on_the_guest": 7}, "lowest_empty_orbital": {"eV": 1.01, "percent_on_the_guest": 3}}, "-2": {"is_settled": false, "nearest_atoms_Å": {"Se": [2.54, 2.59, 2.67, 2.71, 2.79, 2.82]}, "largest_move_of_a_host_atom_Å": 4.67, "the_cell's_moment_μB": 5, "moment_on_the_guest_μB": 4.3, "highest_filled_orbital": {"eV": 0.2, "percent_on_the_guest": 20}, "lowest_empty_orbital": {"eV": 1.24, "percent_on_the_guest": 4}}, "-4": {"is_settled": false, "nearest_atoms_Å": {"Se": [2.55, 2.63, 2.67, 2.69, 2.74, 2.78]}, "largest_move_of_a_host_atom_Å": 4.59, "the_cell's_moment_μB": 5, "moment_on_the_guest_μB": 4.29, "highest_filled_orbital": {"eV": 0.2, "percent_on_the_guest": 10}, "lowest_empty_orbital": {"eV": 1.25, "percent_on_the_guest": 4}}}}, "HSE06": {"moments_and_shares": "Hirshfeld's and Voronoi's, in our DFT code", "by_charge": {"+2": {"is_settled": false, "nearest_atoms_Å": {"Se": [2.66, 2.66, 2.66, 2.67, 2.74, 2.75], "As": [3.19, 3.2]}, "largest_move_of_a_host_atom_Å": 0.19, "the_cell's_moment_μB": 5, "moment_on_the_guest_μB": 4.49, "highest_filled_orbital": {"eV": -0.08, "percent_on_the_guest": 2}, "lowest_empty_orbital": {"eV": 1.37, "percent_on_the_guest": 1}}, "-2": {"is_settled": false, "nearest_atoms_Å": {"Se": [2.56, 2.63, 2.67, 2.71, 2.78, 2.83]}, "largest_move_of_a_host_atom_Å": 4.69, "the_cell's_moment_μB": 5, "moment_on_the_guest_μB": 4.48, "highest_filled_orbital": {"eV": 0.03, "percent_on_the_guest": 5}, "lowest_empty_orbital": {"eV": 1.6, "percent_on_the_guest": 2}}, "-4": {"is_settled": false, "nearest_atoms_Å": {"Se": [2.57, 2.65, 2.68, 2.7, 2.75, 2.78]}, "largest_move_of_a_host_atom_Å": 4.57, "the_cell's_moment_μB": 5, "moment_on_the_guest_μB": 4.47, "highest_filled_orbital": {"eV": 0.1, "percent_on_the_guest": 1}, "lowest_empty_orbital": {"eV": 1.66, "percent_on_the_guest": 2}}}}, "DD-RSH-CAM": {"moments_and_shares": "Hirshfeld's and Voronoi's, in our DFT code", "by_charge": {"+2": {"is_settled": false, "nearest_atoms_Å": {"Se": [2.68, 2.68, 2.68, 2.68, 2.77, 2.78], "As": [3.21, 3.22]}, "largest_move_of_a_host_atom_Å": 0.21, "the_cell's_moment_μB": 5, "moment_on_the_guest_μB": 4.63, "highest_filled_orbital": {"eV": -0.11, "percent_on_the_guest": 1}, "lowest_empty_orbital": {"eV": 1.29, "percent_on_the_guest": 1}}, "-2": {"is_settled": false, "nearest_atoms_Å": {"Se": [2.58, 2.64, 2.69, 2.73, 2.79, 2.84]}, "largest_move_of_a_host_atom_Å": 4.7, "the_cell's_moment_μB": 5, "moment_on_the_guest_μB": 4.62, "highest_filled_orbital": {"eV": 0.0, "percent_on_the_guest": 2}, "lowest_empty_orbital": {"eV": 1.5, "percent_on_the_guest": 1}}}}}, "structure": {"host": {"relaxed_in": "r²SCAN+rVV10", "relaxed_by": "our DFT code", "cell": {"a": 13.681, "b": 3.733, "c": 9.505, "beta": 94.74}, "sites": [["As", "4i", 0.1153, 0, 0.4327], ["As", "4i", 0.2954, 0, 0.8623], ["Se", "4i", 0.131, 0, 0.966], ["Se", "4i", 0.2728, 0, 0.3345], ["Se", "4i", 0.4666, 0, 0.7111]], "starting_structure": "a measured one from the Crystallography Open Database"}, "defect_in_r²SCAN+rVV10": {"supercell_vectors_Å": [[-0.808, 0.0, 9.471], [6.841, -9.333, 0.016], [6.841, 9.333, 0.016]], "the_16_nearest_atoms_from_the_guest_by_charge_Å": {"+2, not settled": [["Se", 1.85, 1.86, -0.31], ["Se", 1.85, -1.86, -0.31], ["Se", -1.86, -1.86, 0.29], ["Se", -1.86, 1.86, 0.29], ["Se", 0.2, 0.0, 2.72], ["Se", -0.21, 0.0, -2.73], ["As", 2.87, 0.0, 1.35], ["As", -2.88, 0.0, -1.37], ["Se", 0.24, 3.73, 2.67], ["Se", 0.24, -3.73, 2.66], ["Se", -0.25, 3.73, -2.69], ["Se", -0.25, -3.73, -2.68], ["As", 1.21, 1.9, 4.03], ["As", 1.21, -1.9, 4.04], ["As", -1.22, 1.9, -4.05], ["As", -1.22, -1.9, -4.05]], "-2, not settled": [["Se", -2.14, -0.05, 1.36], ["Se", 1.69, 0.5, -1.9], ["Se", 1.14, -1.92, 1.45], ["Se", 1.25, 1.73, 1.68], ["Se", -1.29, 1.74, -1.75], ["Se", -1.04, -1.9, -1.82], ["As", 3.43, -0.7, -0.6], ["As", -1.1, 1.69, 2.98], ["As", -1.25, -1.88, 2.8], ["As", 0.42, 3.59, 0.41], ["As", 0.18, -3.81, 0.19], ["As", -3.3, -1.89, -0.95], ["Se", 2.48, -2.38, -2.17], ["As", -3.6, 1.68, -1.11], ["Se", -1.86, 3.57, 1.24], ["As", -1.83, -0.11, -3.91]], "-4, not settled": [["Se", -2.17, 0.0, 1.34], ["Se", 1.65, 0.46, -2.0], ["Se", 1.07, -1.97, 1.45], ["Se", 1.23, 1.75, 1.63], ["Se", -1.27, 1.74, -1.7], ["Se", -1.02, -1.91, -1.74], ["As", 3.39, -0.68, -0.57], ["As", -1.16, 1.77, 2.87], ["As", -1.34, -1.86, 2.87], ["As", 0.76, 3.66, 0.22], ["As", 0.02, -3.8, 0.19], ["As", -3.28, -1.9, -0.85], ["Se", 2.47, -2.45, -2.08], ["As", -3.58, 1.67, -1.07], ["Se", -2.11, 3.51, 1.41], ["As", -1.86, -0.15, -3.92]]}}}, "notes": {"on all the methods": ["Charges from +7 to −4 were calculated, in a supercell of 50 atoms whose images lie 9.5 Å apart. There, at one mean-value k-point, away from Γ, VASP relaxed 285 defect structures with PBEsol, and then, with r²SCAN+rVV10, the best at each charge that the defect held. A relaxation stops, often at its first step in the second functional, once it is predicted to gain under 4 meV more in the first or 8 meV in the second (16 after its first step), and that gain is counted. One that runs out of steps may have up to 50 meV left. The size correction (after Kumagai and Oba) uses a static permittivity of 13 to 101 by axis. Of the structures in PBEsol, 144 began from random places, at charges of +3, +2, +1, 0, −1 and −3, and 15 of these came to no usable end. An earlier best structure at each such charge was also relaxed further in PBEsol, towards a tolerance of 0.2 meV. Where PBEsol left other forms near the best there, the lowest few were relaxed in r²SCAN+rVV10 too. Last, 15 in PBEsol began from the best structure of a nearby charge. That stage, with its finds carried to nearby charges, lowered the first supercell's own state by 0.23 eV at +1 and 0.30 eV at −3. Since the first supercell's size can decide between close structures, one more of them, at a charge of −1, was relaxed in r²SCAN+rVV10 in a larger one too. No clearly lower state came of that. Afterwards the best structure was relaxed again in r²SCAN+rVV10 with another net moment: 3 μB at −2. Such starting structures were picked by the spins that a hybrid or a second code had found in a first pass, by close d orbitals, or by the next charge's new spin. That gave a lower state, in the first supercell by 0.31 eV at −2 (from 1 to 3 μB). After all that, four more structures were supplied, since other runs of ours suggested a lower state or a further stable charge. At 0, −1, −2 and −4 there were four that we had reached by relaxations, at this charge or others, from a starting structure with the guest in a host atom's place and that atom beside it. Each was relaxed in r²SCAN+rVV10 in the first supercell and, if it was sound there, in the larger one, which decides. That lowered r²SCAN+rVV10's own state by 0.41 eV at 0, 0.42 eV at −1 and 1.18 eV at −2. At −4 it gave the only state that the defect holds by itself in r²SCAN+rVV10. This study's search in PBEsol hadn't reached −4. Each form that we had reached so was also tried in PBEsol at any nearby charge where it seemed promising, and only the best were supplied.", "But for what was supplied, only its likeliest places and some random ones were calculated, so a lower one may have been missed.", "A guest that takes a host atom's site, and leaves that atom between the others, can count as this defect too, but the search often misses such forms. The values aren't compared with those of the two as separate defects, which may cost less.", "Only the nearest neighbours are listed, so longer bonds may be left out.", "Every value leaves out spin–orbit coupling, which in r²SCAN+rVV10 hardly changes the host's gap.", "The host was relaxed with its symmetry kept. On a coarser k-mesh that both codes took, VASP's gap with the supercell's PAW files differs from our DFT code's in HSE06 by −0.013 eV (−1.2%), and in DD-RSH-CAM by +0.009 eV (+0.9%).", "DD-RSH-CAM's share of exact exchange comes from the electronic permittivity in r²SCAN, and wasn't made self-consistent. Fitted to the screening in the random-phase approximation on r²SCAN's bands, its inverse range is 1.22 Å⁻¹.", "The search can still miss a lower structure. In 91 settled defects of a random sample, twelve further random starting structures at each charge that they held lowered the least energy at some Fermi level by over 0.1 eV in 11, in r²SCAN's first supercell. The median of those falls was 0.4 eV (17% of the gap), and the largest 1.9 eV. Counting unstable charges too, 27 of 424 states fell by over 0.1 eV. This record's search had one more round than was tested there, and how often that still misses a structure wasn't measured.", "At a charge of +1 and −3, the search's last stage replaced its earlier state, for a gain of under 0.5 eV. That earlier state could still be the lower in a larger supercell or a hybrid.", "To scale any error here, 0.1 eV is 9.4% of this crystal's gap in HSE06. The tests and other runs of ours that the methods' notes cite mostly used earlier builds of the programs."], "on r²SCAN+rVV10": ["Aligned by the mean electrostatic potential, HSE06's valence-band top lies 0.15 eV below r²SCAN+rVV10's, and its conduction-band bottom 0.17 eV above r²SCAN+rVV10's, whose gap is 0.74 eV with the supercell's settings. Unless it is said below, a deep level stays put while those edges move, so its depth changes by that edge's shift.", "With r²SCAN+rVV10, VASP also relaxed the states that are stable or nearly so in a larger supercell, of 100 atoms whose images lie 13.7 Å apart, and corrected them likewise. That changed their energies by +0.06 eV at +2, +0.04 eV at +1, +0.24 eV at 0, +0.24 eV at −1, +0.31 eV at −2, +0.67 eV at −3 and +0.55 eV at −4. In that cell they and the perfect crystal were last relaxed with four k-points in place of one, which by itself changed their energies by up to 0.12 eV, except that a state with a trapped or a widely spread carrier kept one, and takes that change from a state without it. The results include those changes, while the structures and the relaxation that follows a capture are the first cell's. Any other charge takes the change of the nearest one that was repeated. Counting from the valence-band top, the first cell alone gave (+2/−2) at 0.59 eV; (−2/−4) unsettled at 0.88 eV. Not all of that is settled.", "The level (−3/−4) isn't given: a further hole may well be held like the one before it, but this method can't show how deeply. Whatever that state's energy, the charges −2 and −4 cross 1.00 eV above the valence-band top and 0.06 eV below the conduction-band bottom.", "At a charge of +2, with five unpaired electrons and 94% of the atoms' spin on one Mn, it has 6 Se at 2.64 to 2.74 Å and 2 As at 3.18 Å. At a charge of −2, with five unpaired electrons and 94% of the atoms' spin on one Mn, it has 6 Se at 2.54 to 2.82 Å, and one As atom has moved 4.7 Å away from it. At a charge of −4, with five unpaired electrons and 94% of the atoms' spin on one Mn, it has 6 Se at 2.55 to 2.78 Å, and one As atom has moved 4.6 Å away from it.", "From its element at 0 K, whatever else that would form, it costs 1.78 eV less.", "The following capture's numbers are only for information, and aren't settled, since the energy of one of its two charges isn't. At a charge of −2 the defect can capture a hole from the valence-band top, which frees 0.58 eV. The atoms then rearrange, by 55.7 amu^½ Å in mass-weighted distance, and give 0.15 eV to phonons, so the emission peaks at 0.42 eV. An atom moves by 1.5 Å or more, even to the nearest copy of the final structure. Any error in HSE06's gap passes into these energies. So this capture's relaxation may include a step from one well to another, which one pair of parabolas doesn't describe, and no phonon energy, Huang–Rhys factor, barrier or width is given. This capture is at the level (−1/−2), 0.58 eV above the valence-band top and 0.48 eV below the conduction-band bottom. That isn't among the levels above, since the state at a charge of −1 misses being stable by 0.07 eV where it comes nearest. In that state, with four unpaired electrons and 90% of the atoms' spin on one Mn, it has 1 As at 2.49 Å and 5 Se at 2.53 to 2.82 Å, and one As atom has moved 2.4 Å away from it.", "At a charge of +7 and −3 at least one starting structure didn't settle, or moved atoms too far out for this cell, and is left out. Where Mn has a partly filled d or f shell, its levels are less sure, since r²SCAN misplaces such a shell. The study stops at a charge of −4, though the defect may have room for more electrons. So a level may be missing, and the formation energy too high where the Fermi level is high.", "These further numbers aren't settled. A state at a charge of +3 isn't counted, since a carrier is too loosely held for this method to be trusted on its energy. If it is counted, then by r²SCAN+rVV10's own states, at +7, +6, +5, +4, +3, +2, +1, 0, −1, −2, −3 and −4, (−3/−4) lies 0.79 eV inside the valence band, and (+3/+2) lies 0.03 eV above the valence-band top. A carrier in a wide orbital is counted from its band edge there, and moves with it from r²SCAN to HSE06. The energy of so spread an electron depends on the cell. At its one k-point, the perfect crystal's lowest empty level lies 0.26 eV above the conduction-band bottom. The energy of so spread a hole depends on the cell. At its one k-point, the perfect crystal's highest filled level lies 0.14 eV below the valence-band top.", "Whether a charge more positive than −3 is stable isn't known, since that turns on an energy that this method can't give.", "These numbers aren't settled, and are only for information. The charges that came out stable are +2, −2 and −4. With the Fermi level at the valence-band top, the formation energy came out at 1.30 eV at a charge of +6, 1.18 eV at +5, 0.03 eV at +2, 1.07 eV at +1, 1.53 eV at 0, 2.05 eV at −1, 2.63 eV at −2 and 4.57 eV or less at −3. A bound isn't a run's energy, but that of the next charge with a weakly bound carrier added. Counted from the valence-band top, the runs put the level (+2/−2) at 0.65 eV and the level (−2/−4) at 1.00 eV. In mid-gap the formation energy came out at 1.09 eV.", "No formation energy is given at a charge of +7, where the spin that lay lowest in PBEsol had some of its charge in a band, so that the one that was kept may be an excited state.", "The chemical potentials rest on energies at 0 K in r²SCAN+rVV10, by our DFT code, of the elements, the host and any competing phases, each relaxed within its symmetry and searched for lower magnetic states in small cells. Those phases were picked from lists of known and predicted crystals by earlier calculations and learned potentials' estimates, so one may have been missed. Unmeasured cells that seem to be only the host with a little of the guest weren't counted.", "By these energies, which may misrank them, this crystal lies at least 14 meV per atom above another form of its formula. Competing phases that are at least four fifths that formula were raised by as much for that part of their atoms, or that difference would count many times over.", "At a charge of −2 and −4 it has in effect taken one As's site in the first supercell, so the atom without a site is the host's."], "on HSE06": ["Our DFT code then relaxed the perfect cell and 18 of the defect's structures in HSE06, on the same lattice but without dispersion forces. The perfect cell's atoms moved by up to 0.03 Å, which gained 0.09 eV, and the defect's structures were given the same moves beforehand. The valence-band top and the gap of 1.02 eV are HSE06's by our DFT code for the crystal's own cell, whose atoms were relaxed likewise, but on a k-mesh and with its symmetry kept. That narrowed the gap by 0.04 eV.", "At each structure's end our DFT code searched for a lower electronic state, with the net spin free. The atoms were held in that search, so it can miss a state that is lower only once they have moved. At a charge of +7 it found a state 0.69 eV lower, with a net moment of 0.0 μB, which isn't counted, since a carrier is in a band or a wide orbital there, which gains too much by exchange with itself in so small a cell.", "At a charge of −2 the defect was also relaxed from the structure and spin that it has in DD-RSH-CAM, which gave a lower state than it had until then. Last, this hybrid relaxed the defect straight from each supplied structure. At −1, −2 and −4 that gave the state that counts, whose gain on relaxing is from there. At 0 that gave no clearly lower state that is counted.", "With r²SCAN+rVV10, VASP also relaxed the states that are stable or nearly so in a larger supercell, of 100 atoms whose images lie 13.7 Å apart, and corrected them likewise. That changed their energies by +0.06 eV at +2, +0.04 eV at +1, +0.24 eV at 0, +0.24 eV at −1, +0.31 eV at −2, +0.67 eV at −3 and +0.55 eV at −4. In that cell they and the perfect crystal were last relaxed with four k-points in place of one, which by itself changed their energies by up to 0.12 eV, except that a state with a trapped or a widely spread carrier kept one, and takes that change from a state without it. HSE06 wasn't run in that cell, and its energies at those charges are given the same changes. Any other charge takes the change of the nearest one that was repeated. But the hybrid's state takes +0.22 eV at 0 instead, which is r²SCAN+rVV10's change for another of its structures or spins.", "As the Fermi level rises through the gap, the defect's charge seems to go from +2 to −2, then −4. (+2/−2) isn't settled, and came out 0.63 eV above the valence-band top and 0.39 eV below the conduction-band bottom. It takes more than one electron at once (negative U), and there the charge +1 lies 0.34 eV higher, 0 lies 0.56 eV higher and −1 lies 0.29 eV higher. (−2/−4) isn't settled: at a charge of −3, a further hole may well be held like the one before it, but this method can't show by how much. Whatever that state's energy, the charges −2 and −4 cross 1.00 eV above the valence-band top and 0.02 eV below the conduction-band bottom. The charge of −2 may not be stable at all, since the state at a charge of −3 may lie lower.", "Counting from the valence-band top, the study from r²SCAN+rVV10's energies, in HSE06's gap of 1.06 eV on r²SCAN's structure, has (+2/−2) at 0.65 eV; (−2/−4) unsettled at 1.00 eV. Not all of that study's levels are settled.", "At a charge of +2, with five unpaired electrons and 90% of the atoms' spin on one Mn, it has 6 Se at 2.66 to 2.75 Å and 2 As at 3.20 Å. At a charge of −2, with five unpaired electrons and 90% of the atoms' spin on one Mn, it has 6 Se at 2.56 to 2.83 Å, and one As atom has moved 4.7 Å away from it. At a charge of −4, with five unpaired electrons and 89% of the atoms' spin on one Mn, it has 6 Se at 2.57 to 2.78 Å, and one As atom has moved 4.6 Å away from it.", "In HSE06 some of the charge is in a band at a charge of +6, +5 and +3, so those are left out.", "The defect's own relaxation in HSE06 gained 0.14 eV at +7, 0.02 eV at +2, 0.28 eV at +1, 0.14 eV at 0, 0.05 eV at −1, 0.08 eV at −2, 0.10 eV at −3 and 0.08 eV at −4.", "The following capture's numbers are only for information, and aren't settled, since one of its two states isn't counted as stable. At a charge of −1 the defect can capture an electron from the conduction-band bottom, which frees 0.68 eV. The atoms then rearrange, by 56.1 amu^½ Å in mass-weighted distance, and give 0.78 eV to phonons, which is more than that, so it gives off no light. Of that relaxation, 0.17 eV is the correction for the cell's size, mostly for the ions' polarisation beyond it. The motion and its forces are only those within the cell. An atom moves by 1.5 Å or more, even to the nearest copy of the final structure. Any error in HSE06's gap passes into these energies. So this capture's relaxation may include a step from one well to another, which one pair of parabolas doesn't describe, and no phonon energy, Huang–Rhys factor, barrier or width is given. This capture is at the level (−1/−2), 0.34 eV above the valence-band top and 0.68 eV below the conduction-band bottom. That isn't among the levels above, since the state at a charge of −1 misses being stable by 0.29 eV where it comes nearest. In that state, with four unpaired electrons and 85% of the atoms' spin on one Mn, it has 1 As at 2.54 Å and 5 Se at 2.55 to 2.83 Å, and one As atom has moved 2.4 Å away from it.", "At a charge of +7 and −3 at least one starting structure didn't settle, or moved atoms too far out for this cell, and is left out. Where Mn has a partly filled d or f shell, its levels are less sure, since its starting structures and spins come mostly from semilocal functionals, and a hybrid too can misplace such a shell. The study stops at a charge of −4, though the defect may have room for more electrons. So a level may be missing where the Fermi level is high.", "These further numbers aren't settled. States at a charge of +7 and +3 aren't counted, since some of the charge is in a band. If they are counted, then by HSE06's own states, at +7, +6, +5, +3, +2, +1, 0, −1, −2, −3 and −4, (−3/−4) lies 1.33 eV inside the valence band, (+7/+3) lies 0.00 eV above the valence-band top and (+3/+2) lies 0.06 eV above the valence-band top. The energy of so spread an electron depends on the cell. At its one k-point, the perfect crystal's lowest empty level lies 0.33 eV above the conduction-band bottom, and the electron gains up to 0.11 eV by exchange with itself. The energy of so spread a hole depends on the cell. At its one k-point, the perfect crystal's highest filled level lies 0.17 eV below the valence-band top, and the hole gains up to 0.11 eV by exchange with itself.", "At a charge of −2 and −4 it has in effect taken one As's site in the first supercell, so the atom without a site is the host's."], "on DD-RSH-CAM": ["Our DFT code then relaxed the perfect cell and 17 of the defect's structures in DD-RSH-CAM, on the same lattice but without dispersion forces. The perfect cell's atoms moved by up to 0.02 Å, which gained 0.05 eV, and the defect's structures were given the same moves beforehand. The valence-band top and the gap of 0.94 eV are DD-RSH-CAM's by our DFT code for the crystal's own cell, whose atoms were relaxed likewise, but on a k-mesh and with its symmetry kept. That narrowed the gap by 0.02 eV. DD-RSH-CAM's share of exact exchange falls from 100% at short range to 6% at long range, which is the inverse of the crystal's electronic permittivity, and is half way between at 0.4 Å.", "At each structure's end our DFT code searched for a lower electronic state, with the net spin free. The atoms were held in that search, so it can miss a state that is lower only once they have moved. For the states that count it found none more than 0.03 eV lower.", "Last, this hybrid relaxed the defect straight from each supplied structure. At −1, −2 and −4 that gave the state that counts, whose gain on relaxing is from there. At 0 that came to no usable end.", "With r²SCAN+rVV10, VASP also relaxed the states that are stable or nearly so in a larger supercell, of 100 atoms whose images lie 13.7 Å apart, and corrected them likewise. That changed their energies by +0.06 eV at +2, +0.04 eV at +1, +0.24 eV at 0, +0.24 eV at −1, +0.31 eV at −2, +0.67 eV at −3 and +0.55 eV at −4. In that cell they and the perfect crystal were last relaxed with four k-points in place of one, which by itself changed their energies by up to 0.12 eV, except that a state with a trapped or a widely spread carrier kept one, and takes that change from a state without it. DD-RSH-CAM wasn't run in that cell, and its energies at those charges are given the same changes. Any other charge takes the change of the nearest one that was repeated. But the hybrid's state takes +0.22 eV at 0 instead, which is r²SCAN+rVV10's change for another of its structures or spins.", "As the Fermi level rises through the gap, the defect's charge seems to go from +2 to −2. (+2/−2) isn't settled: at a charge of +1, a further electron may well be held like the one before it, but this method can't show by how much. The charge of −2 may not be stable at all, since the state at a charge of 0 may lie lower.", "Counting from the valence-band top, the study from r²SCAN+rVV10's energies, in HSE06's gap of 1.1 eV, has (+2/−2) at 0.65 eV; (−2/−4) unsettled at 1.00 eV. That puts (+2/−2) 0.41 eV below HSE06's conduction-band bottom. Not all of that study's levels are settled.", "At a charge of +2, with five unpaired electrons and 93% of the atoms' spin on one Mn, it has 6 Se at 2.68 to 2.78 Å and 2 As at 3.21 Å. At a charge of −2, with five unpaired electrons and 92% of the atoms' spin on one Mn, it has 6 Se at 2.58 to 2.84 Å, and one As atom has moved 4.7 Å away from it.", "In DD-RSH-CAM some of the charge is in a band at a charge of +7, +6, +5 and +3, so those are left out.", "The defect's own relaxation in DD-RSH-CAM gained 0.05 eV at +2, 0.32 eV at +1, 0.16 eV at 0, 0.17 eV at −1, 0.08 eV at −2, 0.35 eV at −3 and 0.07 eV at −4.", "The following capture's numbers are only for information, and aren't settled, since one of its two states isn't counted as stable. At a charge of −1 the defect can capture an electron from the conduction-band bottom, which frees 0.78 eV. The atoms then rearrange, by 56.5 amu^½ Å in mass-weighted distance, and give 0.70 eV to phonons, so the emission peaks at 0.08 eV. Of that relaxation, 0.14 eV is the correction for the cell's size, mostly for the ions' polarisation beyond it. The motion and its forces are only those within the cell. An atom moves by 1.5 Å or more, even to the nearest copy of the final structure. Any error in DD-RSH-CAM's gap passes into these energies. So this capture's relaxation may include a step from one well to another, which one pair of parabolas doesn't describe, and no phonon energy, Huang–Rhys factor, barrier or width is given. This capture is at the level (−1/−2), 0.16 eV above the valence-band top and 0.78 eV below the conduction-band bottom. That isn't among the levels above, since the state at a charge of −1 misses being stable by 0.46 eV where it comes nearest. In that state, with four unpaired electrons and 85% of the atoms' spin on one Mn, it has 5 Se at 2.58 to 2.80 Å and 1 As at 2.64 Å, and one As atom has moved 2.5 Å away from it.", "At a charge of +7 and −3 at least one starting structure didn't settle, or moved atoms too far out for this cell, and is left out. Where Mn has a partly filled d or f shell, its levels are less sure, since its starting structures and spins come mostly from semilocal functionals, and a hybrid too can misplace such a shell.", "These further numbers aren't settled. A state at a charge of +3 isn't counted, since some of the charge is in a band. If it is counted, then by DD-RSH-CAM's own states, at +7, +6, +5, +3, +2, +1, 0, −1, −2, −3 and −4, (+3/+2) lies 0.04 eV above the valence-band top, (+2/−2) lies 0.32 eV below the conduction-band bottom, the metastable (+1/0) lies 0.31 eV below the conduction-band bottom and (+2/+1) lies 0.40 eV inside the conduction band. The energy of so spread a hole depends on the cell. At its one k-point, the perfect crystal's highest filled level lies 0.15 eV below the valence-band top, and the hole gains up to 0.10 eV by exchange with itself.", "At a charge of −2 it has in effect taken one As's site in the first supercell, so the atom without a site is the host's."]}, "run_times": ["HSE06 single point, with a search for lower states, in our DFT code (50 atoms): 606 s on 8 vCPUs (Intel Xeon).", "HSE06 relaxation, with a search for lower states, in our DFT code, 16 runs (50 to 51 atoms): 202 to 4,279 s each on 8 vCPUs (AMD EPYC, Intel Xeon).", "HSE06 band edges of the host in our DFT code, 2 runs (10 atoms): 55 to 75 s each on 16 vCPUs (Intel Xeon).", "HSE06 relaxation of the host's own cell in our DFT code (10 atoms): 69 s on 8 vCPUs (AMD EPYC).", "DD-RSH-CAM single point, with a search for lower states, in our DFT code (50 atoms): 540 s on 8 vCPUs (Intel Xeon).", "DD-RSH-CAM relaxation, with a search for lower states, in our DFT code, 16 runs (50 to 51 atoms): 546 to 4,650 s each on 8 vCPUs (AMD EPYC, Intel Xeon).", "DD-RSH-CAM band edges of the host in our DFT code, 2 runs (10 atoms): 70 to 75 s each on 16 vCPUs (AMD EPYC, Intel Xeon).", "DD-RSH-CAM relaxation of the host's own cell in our DFT code (10 atoms): 66 s on 8 vCPUs (AMD EPYC).", "HSE06 relaxation, with a search for lower states, in our DFT code, 5 runs (51 atoms): 21 to 24 s each on one H100.", "HSE06 single point, with a search for lower states, in our DFT code (51 atoms): 14 s on one H100.", "DD-RSH-CAM relaxation, with a search for lower states, in our DFT code, 5 runs (51 atoms): 30 to 36 s each on one H100.", "DD-RSH-CAM single point, with a search for lower states, in our DFT code (51 atoms): 21 s on one H100.", "HSE06 single point of a reference in our DFT code (29 atoms): 716 s on 8 vCPUs (AMD EPYC).", "r²SCAN+rVV10 single point, with a search for lower states, in our DFT code, 4 runs (50 to 51 atoms): 89 to 271 s each on 8 vCPUs (AMD EPYC, Intel Xeon).", "r²SCAN+rVV10 single point of a reference in our DFT code (29 atoms): 79 s on 8 vCPUs (AMD EPYC)."]}